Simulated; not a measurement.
{"formula": "AgSnGe2Se4", "space_group": "Fmm2", "property": "Mössbauer parameters", "of": {"nucleus": "119Sn"}, "method": {"name": "r²SCAN", "program": "dft", "known_error": "In our tests its isomer shifts missed 27 measured ones by 0.12 mm/s on average, and its splittings were typically a quarter off, and too large for tin(II)."}, "notes": ["The parameters are for atoms at rest. Velocities are for the γ ray of 23.87 keV. The splitting has the sign of eQVzz, for the excited level's tabulated quadrupole moment Q of −132 mb (Stone, IAEA, INDC(NDS)-0833, 2021).", "The isomer shift is against CaSnO₃ or SnO₂, from the density at the nucleus by a straight line that is fitted to the measured shifts of 27 sites. How well it ranks similar crystals hasn't been tested.", "Spin–orbit coupling is left out, which can move the gradients at and beside Sn. In our tests it moved some heavy elements' by next to nothing, and Bi's in Bi₂Se₃ by over half."], "values": {"sites": {"Sn": {"isomer_shift_mm_per_s": 2.92, "quadrupole_splitting_mm_per_s": -0.07, "Vzz_1e21_V_per_m2": 0.89, "asymmetry": 0.34, "Vzz_axis": "along a"}}}, "structure": {"cell": {"a": 7.91, "b": 11.386, "c": 8.221}, "sites": [["Ag", "4a", 0, 0, 0], ["Sn", "4a", 0, 0, 0.4972], ["Ge", "8b", 0.25, 0.25, 0.2574], ["Se", "8c", 0, 0.2499, 0.9655], ["Se", "8d", 0.2485, 0, 0.7389]], "relaxed_in": "r²SCAN", "starting_structure": "a calculated one from the Alexandria database"}, "ground_state": {"method": "r²SCAN", "program": "dft", "energy_above_hull_meV_per_atom": 73, "magnetic_order": "none"}, "notes_on_the_results": {"notes": ["At Sn, a coarser mesh of k-points changes the quadrupole splitting by 0.01 mm/s.", "By Löwdin's projections, Sn's valence shell holds 1.66 s and 1.87 p electrons, of which the p orbital along the axis of Vzz holds 0.62 electrons, and the two across it 0.63 each on average. These counts move charge from anions to cations, so they compare only between sites with like neighbours, and to about 0.03 electron. In our tests an imbalance of under 0.2 electron followed the gradient poorly. In a few test crystals an s electron was worth about +3.6 mm/s of shift, and a p electron −0.4."]}, "run_times": {"this_property": ["r²SCAN single point with electric field gradients, 2 runs (8 atoms): 20 s (1,024 k-points) and 35 s (2,304 k-points) on 16 vCPUs (AMD EPYC).", "r²SCAN single point (8 atoms, 576 k-points): 66 s on 4 vCPUs (AMD EPYC).", "Together these used 19 vCPU-minutes."]}}